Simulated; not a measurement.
{"material": "amorphous Al₅₉La₂₃Ti₁₈ oxide", "family": "amorphous high-κ oxides", "design": {"base": "Al", "second": "La", "second_percent": 23, "third": "Ti", "third_percent": 18, "fourth": null, "fourth_percent": 0, "nitrogen": 0}, "nominal_atomic_percent": {"Al": 22.78, "La": 8.88, "O": 61.39, "Ti": 6.95}, "method": "One cell of this glass, which learned potentials quenched from the melt and DFT then relaxed. One cell's values scatter about the glass's. Springs kept the hot anions from pairing. So fast a quench leaves more disorder than a real glass has, and the composition may really crystallise or unmix. VASP then calculated the cells in r²SCAN+rVV10 at one k-point, without spin. A cell counts as relaxed if no force is over 0.15 eV/Å. A learned potential proposes how the ions follow a strain or a field, and directions in which it slides are pinned. That can leave one cell's modulus a fifth too high. The moduli are Voigt's averages, an upper bound. Neighbours are counted within 1.32 times the cation's usual distance to its three nearest anions, and their means are over the cations. The mean bond length averages each kind of bond's median. The formation energy is from the elements' crystals and molecules, whose runs had their own cutoff and k-meshes, with no correction. The electrons' responses are plain r²SCAN's. The spectrum is of independent electrons on a finer mesh, with the empty bands raised by HSE06's shift. Tauc's line is fitted where α is 30,000 to 200,000 per cm, and no gap is given where it ends well below the cells' lowest transitions. The index is at 633 nm, from ε∞ in a finite field, with that spectrum's dispersion.", "check_against_measurements": {"summary": "Against measurements on dense films and bulk glasses of oxides and oxynitrides, this method's mean error, and its root-mean-square error in a change, were: density 1% low and 5% (45 cases); Young's modulus 18% low and 21% (29 cases); index 1% high and 3% (34 cases); dielectric constant κ 3% low and 37% (76 cases); Tauc gap 13% low and 23% (31 cases, and 1 with no value). Over amorphous materials of all sorts, they were 1% high and 2% for 50 bond lengths, and 1% high and 13% for 53 coordination numbers. No formation energy or thermal conductivity was compared.", "properties": {"density": {"bar": "met", "least_change_taken_as_resolved": "12%"}, "Young's modulus": {"bar": "missed, with an error in a change of 21% (23% among films), against a bar of 11% and 64% for predicting no change", "least_change_taken_as_resolved": "26%"}, "refractive index": {"bar": "missed, with an error in a change of 4.1% among films, against a bar of 3.5% and 19% for predicting no change", "least_change_taken_as_resolved": "7%"}, "dielectric constant κ": {"bar": "missed, with an error in a change of 37% (45% among films), against a bar of 15% and 90% for predicting no change", "least_change_taken_as_resolved": "57%"}, "Tauc gap": {"bar": "missed, with an error in a change of 23%, against a bar of 9% and 39% for predicting no change", "least_change_taken_as_resolved": "26%"}, "mean bond length": {"bar": "missed, with an error in a change of 2.7% among films, against a bar of 2% and 22% for predicting no change", "least_change_taken_as_resolved": "4%"}, "mean coordination number": {"bar": "missed, with an error in a change of 13% (15% among films), against a bar of 10% and 69% for predicting no change", "least_change_taken_as_resolved": "17%"}}}, "atoms_in_the_cell": {"Al": 23, "La": 9, "O": 62, "Ti": 7}, "density_g_per_cm3": 4.185, "youngs_modulus_gpa": 121.932, "mean_coordination": 5.333, "mean_bond_length_angstrom": 2.056, "formation_energy_ev_per_atom": -3.403, "static_dielectric_constant": 13.381, "refractive_index": 1.891, "tauc_gap_ev": 4.642, "bulk_modulus_gpa": 108.609, "shear_modulus_gpa": 46.437, "electronic_dielectric_constant": 3.475, "hse06_gap_between_levels_at_gamma_ev": 4.648, "failures": [], "structure_from_the_learned_potential": {"cubic_cell_side_angstrom": 10.84, "positions_angstrom": {"Al": [[7.733, 10.147, 2.769], [6.647, 1.629, 4.451], [4.287, 10.253, 3.027], [8.073, 3.608, 9.727], [7.569, 5.6, 4.956], [10.748, 1.366, 7.646], [1.565, 7.815, 9.297], [9.719, 6.478, 9.234], [2.843, 7.412, 6.645], [4.802, 6.579, 8.801], [4.601, 2.531, 2.652], [9.8, 7.573, 2.339], [5.92, 10.649, 0.355], [3.298, 4.778, 1.921], [6.177, 3.401, 7.026], [9.435, 3.487, 3.918], [1.264, 3.094, 5.694], [9.099, 0.765, 5.203], [7.162, 7.975, 6.979], [3.782, 8.78, 10.834], [9.987, 8.614, 7.454], [10.748, 2.246, 10.627], [0.434, 5.359, 0.532]], "La": [[1.53, 1.433, 2.935], [7.024, 0.278, 8.059], [0.139, 6.162, 5.688], [2.69, 0.229, 8.906], [2.062, 7.75, 2.886], [5.884, 7.53, 2.516], [2.324, 4.419, 8.494], [4.134, 5.065, 5.051], [10.247, 9.961, 10.829]], "O": [[4.692, 4.927, 9.468], [0.703, 3.791, 10.609], [6.464, 2.007, 2.622], [0.133, 8.583, 1.536], [2.074, 4.567, 6.139], [1.912, 5.67, 1.393], [3.692, 9.016, 1.782], [4.535, 3.678, 1.152], [7.156, 5.483, 3.176], [8.965, 7.816, 10.11], [3.004, 3.486, 3.061], [8.972, 2.221, 10.357], [7.288, 6.527, 0.733], [4.324, 0.481, 7.135], [2.95, 9.163, 6.619], [0.464, 2.969, 7.254], [6.04, 10.119, 2.107], [4.977, 0.393, 4.626], [0.214, 8.972, 8.766], [7.339, 7.233, 5.444], [0.352, 1.146, 1.059], [8.486, 0.436, 1.632], [6.498, 4.728, 6.002], [7.147, 3.884, 0.401], [8.343, 9.212, 7.489], [9.152, 4.928, 4.847], [2.068, 9.246, 10.351], [1.627, 6.838, 7.743], [3.673, 2.477, 9.593], [8.302, 8.51, 2.516], [4.246, 6.462, 7.122], [0.275, 3.163, 4.257], [10.753, 7.101, 3.696], [6.252, 1.53, 0.03], [5.442, 7.988, 0.185], [5.125, 2.857, 4.39], [9.071, 4.932, 9.494], [6.466, 1.806, 6.291], [10.688, 0.316, 4.602], [2.317, 10.113, 4.03], [0.365, 1.146, 9.314], [6.741, 3.13, 8.671], [9.592, 6.885, 7.536], [4.511, 10.314, 10.208], [4.116, 6.045, 2.818], [8.926, 3.404, 2.194], [4.379, 3.337, 6.963], [4.68, 8.815, 4.231], [7.238, 9.832, 10.25], [5.902, 9.239, 6.872], [9.791, 5.906, 1.468], [9.191, 0.906, 6.984], [6.501, 7.227, 8.566], [7.696, 10.799, 4.41], [0.09, 8.732, 5.964], [8.404, 2.278, 4.606], [0.531, 6.457, 9.976], [3.429, 7.42, 9.579], [1.163, 0.308, 6.994], [3.821, 0.986, 2.309], [2.44, 6.908, 5.033], [2.512, 1.902, 5.332]], "Ti": [[5.11, 3.268, 10.245], [1.147, 10.129, 5.491], [8.014, 5.128, 1.577], [4.562, 9.749, 5.823], [7.751, 2.071, 1.296], [7.141, 7.931, 10.22], [4.24, 1.816, 5.859]]}}, "structure_relaxed_by_dft": {"cubic_cell_side_angstrom": 10.826, "positions_angstrom": {"Al": [[7.727, 10.118, 2.772], [6.659, 1.641, 4.442], [4.271, 10.224, 3.015], [8.058, 3.585, 9.711], [7.556, 5.606, 4.917], [10.728, 1.363, 7.647], [1.476, 7.834, 9.272], [9.689, 6.453, 9.169], [2.854, 7.414, 6.707], [4.82, 6.666, 9.025], [4.606, 2.519, 2.655], [9.807, 7.561, 2.338], [5.893, 10.657, 0.36], [3.296, 4.758, 1.939], [6.186, 3.415, 7.034], [9.446, 3.49, 3.922], [1.295, 3.092, 5.722], [9.098, 0.757, 5.202], [7.127, 7.942, 6.936], [3.718, 8.727, 10.769], [9.936, 8.624, 7.404], [10.746, 2.257, 10.624], [0.442, 5.37, 0.534]], "La": [[1.545, 1.448, 2.942], [6.947, 0.254, 8.016], [0.165, 6.148, 5.679], [2.692, 0.296, 8.92], [2.088, 7.727, 2.909], [5.851, 7.502, 2.431], [2.416, 4.539, 8.505], [4.166, 5.097, 5.096], [10.243, 9.959, 0.009]], "O": [[4.714, 4.943, 9.555], [0.705, 3.799, 10.612], [6.461, 1.989, 2.619], [0.168, 8.555, 1.528], [2.098, 4.574, 6.153], [1.92, 5.667, 1.4], [3.744, 8.944, 1.732], [4.553, 3.67, 1.186], [7.13, 5.479, 3.143], [8.961, 7.795, 10.057], [2.997, 3.46, 3.07], [8.964, 2.224, 10.381], [7.299, 6.555, 0.73], [4.355, 0.484, 7.139], [2.935, 9.167, 6.609], [0.49, 2.954, 7.267], [6.039, 10.074, 2.085], [4.981, 0.389, 4.613], [0.139, 8.974, 8.746], [7.255, 7.236, 5.373], [0.356, 1.16, 1.078], [8.481, 0.427, 1.639], [6.512, 4.722, 5.984], [7.145, 3.885, 0.406], [8.287, 9.21, 7.431], [9.142, 4.944, 4.819], [2.029, 9.297, 10.303], [1.54, 6.874, 7.7], [3.668, 2.496, 9.59], [8.308, 8.489, 2.516], [4.208, 6.45, 7.293], [0.302, 3.186, 4.281], [10.773, 7.079, 3.683], [6.254, 1.532, 0.032], [5.308, 7.725, 10.729], [5.131, 2.858, 4.385], [9.026, 4.918, 9.432], [6.466, 1.821, 6.278], [10.7, 0.337, 4.598], [2.362, 10.106, 3.999], [0.342, 1.134, 9.32], [6.71, 3.106, 8.682], [9.542, 6.889, 7.476], [4.516, 10.248, 10.181], [4.115, 6.026, 2.845], [8.926, 3.408, 2.2], [4.389, 3.345, 6.963], [4.687, 8.791, 4.199], [7.186, 9.778, 10.265], [5.848, 9.19, 6.858], [9.783, 5.905, 1.463], [9.171, 0.903, 6.982], [6.55, 7.183, 8.512], [7.692, 10.788, 4.405], [0.075, 8.747, 5.928], [8.414, 2.277, 4.601], [0.491, 6.445, 9.948], [3.231, 7.337, 9.596], [1.157, 0.297, 6.999], [3.837, 0.967, 2.27], [2.497, 6.92, 5.07], [2.528, 1.889, 5.35]], "Ti": [[5.121, 3.268, 10.256], [1.167, 10.119, 5.488], [8.015, 5.122, 1.565], [4.538, 9.726, 5.787], [7.764, 2.068, 1.306], [7.165, 7.901, 10.159], [4.259, 1.821, 5.857]]}}, "run_times": ["melt and quench on the learned potential PET-MAD-S 1.6 (with VASP's single points, to correct its pressure), 6 runs (101 atoms): 4,404 to 5,634 s each on 4 vCPUs (AMD EPYC, Intel Xeon).", "r²SCAN+rVV10 relaxation in VASP, 6 runs (101 atoms): 467 to 1,415 s each on 16 vCPUs (AMD EPYC).", "r²SCAN response to a field in VASP, 4 runs (101 atoms): 1,039 to 2,228 s each on 16 vCPUs (AMD EPYC, Intel Xeon).", "r²SCAN+rVV10 force constants in VASP, 4 runs (101 atoms): 554 to 764 s each on 16 vCPUs (AMD EPYC).", "r²SCAN+rVV10 elastic constants in VASP, 6 runs (101 atoms): 1,084 to 1,900 s each on 16 vCPUs (AMD EPYC, Intel Xeon).", "HSE06 levels in VASP, 4 runs (101 atoms): 148 to 304 s each on 16 vCPUs (AMD EPYC, Intel Xeon).", "r²SCAN optical spectrum in VASP, 4 runs (101 atoms): 544 to 702 s each on 16 vCPUs (AMD EPYC)."]}